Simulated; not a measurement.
{"formula": "BaAg2Al4", "space_group": "Cmmm", "property": "optical response and colour of a metal", "method": {"name": "r²SCAN", "program": "dft", "known_error": "In our tests on 21 metals, its reflectance near 633 nm missed the measured one by 4 percentage points in the median, but by 19 to 28 in copper, TiN and AuAl₂, and in an earlier test by 38 in VN."}, "notes": ["The spectrum is that of independent particles, without local fields or spin–orbit coupling. The free electrons' damping isn't calculated, but taken as 0.1 eV. The transitions between bands are smeared by 0.1 eV, and their lifetimes, which would smooth peaks and dips, are left out.", "A reflectance is a flat surface's at normal incidence, and the colour is that of its mirror reflection in daylight. They and ε are means over polarisations. The film is free-standing and has that mean ε, and the sunlight is AM1.5G. The sphere is far smaller than the wavelength, and a value for a range is a mean over photon energy. The dip is the lowest clear local minimum from 390 to 750 nm, and its place is only rough.", "r²SCAN puts the filled d bands of Ag too high, so any transitions from them begin too low, in a true metal by some tenths of an eV.", "The lowest plasmon is taken as the first energy at which ε₁ rises through zero with an ε₂ under 2, or under 5 if that zero is sharp. The strongest peak of energy loss can lie far higher. Over 8 eV ε₁ often grazes zero, so the plasmon can be many eV wide, and another zero could have counted. Its energy hasn't been tested against measurement."], "values": {"unscreened_plasma_energy_of_free_electrons_eV": 6.29, "least_unscreened_plasma_energy_over_polarisations_eV": 3.75, "polarisation_of_plasmon_and_onset": "along a", "lowest_plasmon_eV": 11.44, "interband_onset_eV": null, "reflectance_percent": {"450 nm": 68, "550 nm": 69, "633 nm": 70, "650 nm": 70}, "permittivity_at_633_nm": {"ε1": -15, "ε2": 22}, "dip_in_reflectance": {"wavelength_nm": 450, "reflectance_percent": 68}, "interband_ε2": {"0.5 eV": 69, "0.75 eV": 27, "1 eV": 21, "1.25 eV": 25, "1.5 eV": 30, "2 eV": 20, "3 eV": 13, "5 eV": 2.4}, "plasmonic_quality_−ε1/ε2_at_633_nm": 0.71, "colour_CIELAB": {"L*": 86, "a*": 0, "b*": 0, "C*": 0}, "sunlight_absorbed_by_an_opaque_piece_percent": 28, "daylight_through_a_10_nm_film_percent": 21, "width_of_hyperbolic_range_eV": 0.0, "absorption_of_a_small_sphere_in_water_um2_per_um3": {"400 to 700 nm": 11, "700 to 1350 nm": 3.5}, "mean_interband_ε2_from_800_to_2500_nm": 30}, "structure": {"cell": {"a": 4.406, "b": 15.893, "c": 4.292}, "sites": [["Ba", "2a", 0, 0, 0], ["Ag", "4j", 0, 0.4049, 0.5], ["Al", "4i", 0, 0.306, 0], ["Al", "4j", 0, 0.1908, 0.5]], "relaxed_in": "r²SCAN", "starting_structure": "a calculated one from the Alexandria database"}, "ground_state": {"method": "r²SCAN", "program": "dft", "energy_above_hull_meV_per_atom": 100, "magnetic_order": "none"}, "notes_on_the_results": {"notes": ["The free electrons' plasma energy is 6.29 eV (7.5 along a, 3.8 along b and 7.0 along c). The plasmon is given for light polarised along a, where the crystal conducts best. With the transitions between bands, the lowest plasmon lies at 11.44 eV, where that polarisation's ε₁ rises through zero and ε₂, with the free electrons' part, is 0.83.", "Up to 8 eV, the mean ε₂ of the transitions between bands has a local peak of 30 at 1.5 eV. For light polarised along a, the ε₂ of the transitions between bands is already over 1 at 0.3 eV, the lowest energy that is looked at, so no onset is given. A clear window, in which it stays under 1 just above the plasmon, is looked for only where the plasmon lies under 5 eV.", "At 633 nm, by axis, ε is −20 + 17i along a, −1.9 + 21i along b and −24 + 27i along c. Depending on the polarisation, it reflects 77% along a, 56% along b and 77% along c, a contrast of 21 points.", "The absorption of a small sphere of it in water has no strong, clear peak between 0.5 and 5 eV, but rises to 224 μm² per μm³ by 5 eV. The sphere's plasmon needs ε₁ near −3.5 and a small ε₂.", "From 0.92 eV to 1.75 eV, ε₁ is negative for one polarisation and positive for another, and that is the widest of several such stretches. But to count as hyperbolic it has to be larger in size than ε₂ in both, and no such range is 0.05 eV wide. Within that stretch it comes nearest at 1.12 eV, where ε is −48 + 34i along a, 12 + 28i along b and −23 + 19i along c."]}, "run_times": {"this_property": ["r²SCAN single point with independent-particle optics (7 atoms, 400 k-points, 100-point k-mesh for the optics, 81 bands, k·p interpolation between the k-points): 67 s on 4 vCPUs (Intel Xeon)."]}}